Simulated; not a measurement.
{"what": "The passage of one S atom through monolayer 1H-WS₂ with one S vacancy in the upper face.", "series": ["Non-metal atoms through monolayer 1H-WS₂ with one S vacancy in the upper face (the atom changes)", "S atoms through openings in monolayer 1H-WS₂ (the opening changes)", "S atoms through sheets with one chalcogen vacancy in the upper face (the sheet changes)"], "method": "Plane-wave PAW DFT in VASP 6.6.1, with Gaussian smearing of 0.01 eV, and a correction of the energy for the cell's dipole. Structures, and every value that names no other method, are from r²SCAN+rVV10 on Γ alone, at its own lattice constant. Structures, paths and vibrations are on quicker settings (450 eV, coarser grids and softer datasets), and the values under energies are single points at 500 eV. At each minimum and top the next lower total moment was tried too. So was the next higher, if the free guest and the empty sheet have that much, if moments were opposed, or if the gap for turning a spin was under 1.2 eV. Where a low-lying state had two or more unpaired electrons on separate atoms, one start with those opposed was tried as well. The values of HSE06+D3(BJ), rev-vdW-DF2, RPBE+D3(0) are single points at those structures, from r²SCAN+rVV10's lowest spin state and any of another total within 0.4 eV, and not their own minima or saddles. D3 is added by the library dftd3, with no three-body term. Each value under energies includes the change that r²SCAN+rVV10 gave on a shifted 2×2 k-mesh. The periodic cell is neutral, with one guest, and the sheet free-standing, with no substrate or field. Spin is collinear, with no spin–orbit coupling. Energies are static, with no zero-point or thermal terms, except where they say so.", "search": "The learned potential PET-MAD-S 1.6 proposed the structures: it dropped the atom on up to ten spots of each face (or of one, where they're alike) and put it at 16 random places in the sheet, all within 2.4 Å of the defect's middle, and relaxed 14 ways through, of which 1 had its minima relaxed in DFT. The minima and tops given here were then relaxed in r²SCAN+rVV10, with every atom free and the cell fixed, by our own optimiser. A hop's images were roughly relaxed across it, each with a spring to its proposed place, and its saddle was then converged with no spring. A saddle's order was tested only in the guest's own vibrations. The atom was also dropped into the widest channel in r²SCAN+rVV10 itself, and straight over the potential's best landing if that lay within the sheet and no other drop had reached it. The path is the lowest over all those hops, which may be joined through copies by symmetry. Hops that looked far lower than the highest weren't climbed. No path was tried on which the atom stays behind in place of one of the sheet's, or carries one away, so a lower route may exist.", "lab_check": "This kind missed its only measured barrier: r²SCAN+rVV10 gives 4.2 eV for H through flat graphene, four times the 1.0 eV that one lab infers for it (Sun et al., arXiv:1912.09220), perhaps of another process. H's binding to graphene is within 3% of a value inferred from its lifetime on graphite, and Si's bond in graphene's vacancy within 4% of its imaged length. Six of seven observed sites or moments are right. The exception is H on h-BN, which is seen on B in a thin film, and here rests unbonded. Nothing is checked for the chalcogenides, or for a barrier at a defect.", "known_errors": "The search can miss a lower path or minimum. Two random cases that were searched again, harder and from another seed, gave the same within 1 meV, which is too few to say how often. The cell's size is still untested for atoms. The other functionals are at the main one's lattice constant, so part of their spread is strain. In graphene and h-BN, RPBE gains about 0.8 eV for each Å by which the sheet's bonds lengthen in all, which can be most of a low barrier, and rev-vdW-DF2 a third of that. ", "definitions": "A minimum counts if the guest has pulled none of the sheet's atoms from its place and lies within 3.2 Å of the defect's axis, or else only where no other was found. A landing is the lowest such one that an atom dropped from that side relaxed into, which can lie within the sheet, or any lower one on the paths at over 2.1 Å from the middle on that side, if the way from there has the same top. A barrier is the path's top over that landing, so it leaves out the energy to get away again afterwards. The binding energy is the free atom's and the empty sheet's, less that of the deepest minimum that counts, which needn't lie on the path. A height is over the sheet's middle plane, as that lies about the atom.", "doubts": ["Some of these results are doubtful; see the notes after them."], "empty_sheet": {"cell": "W27S53", "lattice_constant_A": 3.175, "faces_are_alike": false, "widest_straight_channel_radius_to_the_nuclei_A": 1.76, "cell_moment_muB": 0, "gap_between_the_cells_levels_at_Γ_eV": {"r²SCAN+rVV10": 1.48, "HSE06+D3(BJ)": 1.93}, "about": "It was relaxed from the lowest form that an earlier search, in our DFT code, had found from starts near the plain cut. One whose atoms have hopped to other sites could be lower.", "largest_move_as_the_opening_relaxed_A": 0.13}, "free_atom_moment_muB": {"r²SCAN+rVV10": 2.0, "HSE06+D3(BJ)": 2.0, "rev-vdW-DF2": 2.0, "RPBE+D3(0)": 2.0}, "outcome": "In r²SCAN+rVV10 the top lies 1.2 eV over the free atom, so a landed atom leaves the sheet more easily than it passes, unless leaving has as high a barrier, which wasn't calculated. The guest is one of the sheet's own elements, so it can fill an empty site, or change places with one of the sheet's atoms. Only its own passage was searched, and such an exchange may be far easier, so no rate is given.", "energies": {"barrier_from_above_eV": {"r²SCAN+rVV10": 7.36, "HSE06+D3(BJ)": 7.7, "rev-vdW-DF2": 7.15, "RPBE+D3(0)": 7.1}, "barrier_from_below_eV": {"r²SCAN+rVV10": 3.16, "HSE06+D3(BJ)": 3.15, "rev-vdW-DF2": 3.03, "RPBE+D3(0)": 3.29}, "binding_energy_eV": {"r²SCAN+rVV10": 6.14, "HSE06+D3(BJ)": 6.59, "rev-vdW-DF2": 6.18, "RPBE+D3(0)": 5.77}, "top_over_the_free_atom_eV": {"r²SCAN+rVV10": 1.21, "HSE06+D3(BJ)": 1.11, "rev-vdW-DF2": 0.97, "RPBE+D3(0)": 1.34}, "deepest_minimum_over_an_adatom_on_the_perfect_sheet_eV": {"r²SCAN+rVV10": -4.3, "HSE06+D3(BJ)": -4.66, "rev-vdW-DF2": -4.2, "RPBE+D3(0)": -3.91}, "top_over_an_adatom_on_the_perfect_sheet_eV": {"r²SCAN+rVV10": 3.05, "HSE06+D3(BJ)": 3.04, "rev-vdW-DF2": 2.95, "RPBE+D3(0)": 3.2}}, "agreement": {"barrier_from_above": "The 4 functionals span 0.60 eV (8% of r²SCAN+rVV10's value), and agree on the sign.", "binding_energy": "The 4 functionals span 0.82 eV (13% of r²SCAN+rVV10's value), and agree on the sign.", "top_over_the_free_atom": "The 4 functionals span 0.37 eV (31% of r²SCAN+rVV10's value), and agree on the sign."}, "the_guest's_vibrations_per_cm": {"about": "Harmonic, and negative where imaginary. The sheet is held still, so the top's lowest, which is taken as the one along the path, can be real. Those under about 100, or 200 for H, are within the noise.", "at_the_landing_from_above": [332, 333, 371], "at_the_top": [-175, 469, 542]}, "what_zero_point_energy_would_add_to_the_barrier_eV": 0.0, "landing_from_above": {"height_A": 1.56, "nearest_neighbours_A": {"W": [2.41, 2.41, 2.41]}, "moment_in_the_guest's_paw_sphere_muB": 0.0, "largest_move_of_a_sheet_atom_A": 0.14, "cell_moment_muB": 0, "gap_between_the_cells_levels_at_Γ_eV": {"r²SCAN+rVV10": 1.95, "HSE06+D3(BJ)": 2.32}}, "landing_from_below": {"height_A": -3.5, "nearest_neighbours_A": {"S": [1.93]}, "moment_in_the_guest's_paw_sphere_muB": 0.0, "guest_bader_charge_e": -0.18, "largest_move_of_a_sheet_atom_A": 0.09, "cell_moment_muB": 0, "gap_between_the_cells_levels_at_Γ_eV": {"r²SCAN+rVV10": 1.46, "HSE06+D3(BJ)": 1.9}}, "top_of_the_path": {"height_A": -0.07, "nearest_neighbours_A": {"W": [2.2, 2.2, 2.26]}, "moment_in_the_guest's_paw_sphere_muB": 0.0, "guest_bader_charge_e": -0.81, "largest_move_of_a_sheet_atom_A": 1.2, "sheet_bonds_opened": ["S–W from 2.38 to 3.81 Å", "S–W from 2.38 to 3.80 Å"], "cell_moment_muB": 0, "gap_between_the_cells_levels_at_Γ_eV": {"r²SCAN+rVV10": 0.6, "HSE06+D3(BJ)": 1.01}, "energy_of_deforming_the_sheet_alone_eV": 7.45}, "path": {"about": "From above to below, in r²SCAN+rVV10 on the quicker settings and the coarser mesh. Energies count from the landing from above, and the images' include the smearing's entropy. Images are only roughly relaxed, on springs, and can lie a few per cent over a saddle. Of two humps in a hop that mirror each other only one was climbed.", "steps": [{"minimum_eV": 0.0, "height_A": 1.56, "nearest_neighbours_A": {"W": [2.41, 2.41, 2.41]}}, {"hop": "climbed", "top_eV": 7.23, "images_height_A": [1.56, 1.37, 1.33, 1.24, 1.02, 0.76, 0.65, 0.55, 0.16, -0.07, -0.57, -0.85, -1.05, -1.17, -1.3, -1.42, -1.55, -1.57], "images_eV": [0.0, 0.33, 1.13, 2.42, 3.92, 5.03, 5.25, 5.64, 6.98, 7.23, 6.91, 6.81, 6.81, 6.38, 5.14, 4.5, 4.27, 4.19], "images_cell_moment_muB": [0.0, 0.0, 0.0, 0.0, 0.0, 0.0, 0.0, 0.0, 0.0, 0.0, 0.0, 0.0, 0.0, 0.0, 0.0, 0.0, 0.0, 0.0]}, {"minimum_eV": 4.19, "height_A": -1.57, "nearest_neighbours_A": {"S": [1.93], "W": [2.35, 2.35, 2.35]}}, {"hop": "climbed", "top_eV": 7.12, "images_height_A": [-1.57, -1.6, -1.71, -1.76, -1.93, -2.1, -2.35, -2.4, -2.58, -2.83, -3.09, -3.32, -3.46, -3.5], "images_eV": [4.19, 4.41, 5.35, 6.87, 6.56, 6.6, 7.12, 6.98, 6.55, 6.63, 6.76, 5.15, 4.36, 4.19], "images_cell_moment_muB": [0.0, 0.0, 0.0, 2.0, 0.0, 0.0, 0.0, 0.0, 0.0, 0.0, 2.0, 0.0, 0.0, 0.0], "its_dips_relaxed": [{"minimum_eV": 6.49, "height_A": -2.02, "nearest_neighbours_A": {"S": [1.98], "W": [2.44, 2.44]}}, {"minimum_eV": 6.49, "height_A": -2.62, "nearest_neighbours_A": {"S": [1.98], "W": [2.55]}}]}, {"minimum_eV": 4.19, "height_A": -3.5, "nearest_neighbours_A": {"S": [1.93]}}], "crosses_this_far_from_the_axis_A": 0.0}, "structures": {"about": "Cartesian positions in Å, from r²SCAN+rVV10, of the guest and then of 24 of the sheet's atoms about its way.", "cell": [[14.286, 8.248, 0.0], [-14.286, 8.248, 0.0], [0.0, 0.0, 17.0]], "empty": ["W 3.14 -1.81 -0.03", "W 1.52 0.88 -0.08", "S 3.08 0.00 1.52", "S 3.16 0.02 -1.60", "W 4.74 0.92 0.00", "W -1.52 0.88 -0.08", "S 0.00 0.00 -1.69", "W -3.16 3.65 0.00", "S -1.54 2.66 1.52", "S -1.60 2.73 -1.60", "W 0.00 3.63 -0.03", "S 1.54 2.66 1.52", "S 1.60 2.73 -1.60", "W 3.16 3.65 0.00", "W -1.58 -4.56 0.00", "W -3.14 -1.81 -0.03", "S -1.54 -2.66 1.52", "S -1.56 -2.75 -1.60", "W 0.00 -1.75 -0.08", "S 1.54 -2.66 1.52", "S 1.56 -2.75 -1.60", "W -4.74 0.92 0.00", "S -3.08 0.00 1.52", "S -3.16 0.02 -1.60"], "landing_from_above": ["S 0.00 0.00 1.56", "W 3.17 -1.83 0.00", "W 1.59 0.92 0.00", "S 3.17 0.00 1.56", "S 3.17 0.00 -1.56", "W 4.76 0.92 0.00", "W -1.59 0.92 0.00", "S 0.00 0.00 -1.56", "W -3.17 3.67 0.00", "S -1.59 2.75 1.56", "S -1.59 2.75 -1.56", "W 0.00 3.67 0.00", "S 1.59 2.75 1.56", "S 1.59 2.75 -1.56", "W 3.17 3.67 0.00", "W -1.59 -4.58 0.00", "W -3.17 -1.83 0.00", "S -1.59 -2.75 1.56", "S -1.59 -2.75 -1.56", "W 0.00 -1.83 0.00", "S 1.59 -2.75 1.56", "S 1.59 -2.75 -1.56", "W -4.76 0.92 0.00", "S -3.17 0.00 1.56", "S -3.17 0.00 -1.56"], "landing_from_below": ["S 0.00 0.00 -3.53", "W 3.14 -1.81 -0.03", "W 1.55 0.89 -0.07", "S 3.10 0.00 1.53", "S 3.16 0.02 -1.59", "W 4.74 0.91 0.00", "W -1.55 0.89 -0.07", "S 0.00 0.00 -1.60", "W -3.16 3.65 0.00", "S -1.54 2.68 1.53", "S -1.60 2.73 -1.59", "W 0.00 3.63 -0.03", "S 1.54 2.68 1.53", "S 1.60 2.73 -1.59", "W 3.16 3.65 0.00", "W -1.58 -4.57 0.01", "W -3.14 -1.81 -0.03", "S -1.55 -2.68 1.53", "S -1.56 -2.75 -1.59", "W 0.00 -1.79 -0.07", "S 1.55 -2.68 1.53", "S 1.56 -2.75 -1.59", "W -4.74 0.91 0.00", "S -3.09 0.00 1.53", "S -3.16 0.02 -1.59"], "top_of_the_path": ["S -0.08 0.05 -0.07", "W 3.16 -1.83 0.13", "W 1.86 1.05 0.15", "S 3.25 0.00 1.73", "S 3.22 -0.01 -1.47", "W 4.83 0.89 0.11", "W -1.94 1.12 -0.78", "S -0.70 0.40 -2.59", "W -3.18 3.76 -0.13", "S -1.58 2.60 1.21", "S -1.59 3.15 -1.83", "W 0.07 3.70 -0.09", "S 1.59 2.85 1.63", "S 1.69 2.74 -1.56", "W 3.21 3.70 0.06", "W -1.60 -4.63 0.06", "W -3.17 -1.91 -0.09", "S -1.67 -2.80 1.62", "S -1.53 -2.84 -1.56", "W 0.02 -2.14 0.14", "S 1.62 -2.81 1.73", "S 1.62 -2.79 -1.47", "W -4.85 0.88 -0.13", "S -3.05 0.07 1.21", "S -3.52 -0.19 -1.83"]}, "notes_on_the_results": {"doubts": ["At the top of the path the guest has pulled one of the sheet's atoms from its place."]}, "run_times": ["r²SCAN+rVV10 relaxations of the perfect sheet's unit in VASP, at eight lattice constants (3 atoms): 508 s on 32 vCPUs (AMD EPYC).", "r²SCAN+rVV10 relaxation in VASP, with any trials of other spin states, 12 runs (80 to 81 atoms): 297 to 6,832 s each on 32 vCPUs (AMD EPYC, Intel Xeon).", "a search for resting places and paths, by the learned potential PET-MAD-S 1.6 (81 atoms): 1,697 s on 8 vCPUs (AMD EPYC).", "r²SCAN+rVV10 relaxation of one image across its path, in VASP, 46 runs (81 atoms): 703 to 5,668 s each on 16 vCPUs (AMD EPYC, Intel Xeon).", "r²SCAN+rVV10 search for a saddle in VASP, which didn't settle, 2 runs (81 atoms): 1,820 to 5,944 s each on 32 vCPUs (AMD EPYC, Intel Xeon).", "r²SCAN+rVV10 search for a saddle in VASP, with the guest's vibrations and any trials of other spin states there, 2 runs (81 atoms): 2,466 to 5,714 s each on 32 vCPUs (AMD EPYC).", "r²SCAN+rVV10 search for the lowest crossing of two spin states, in VASP, 2 runs (81 atoms): 10,007 to 10,056 s each on 32 vCPUs (AMD EPYC, Intel Xeon).", "single points in VASP, with any trials of other spin states, by r²SCAN+rVV10, rev-vdW-DF2, RPBE+D3(0), 4 runs (80 to 81 atoms): 2,289 to 10,596 s each on 16 vCPUs (AMD EPYC).", "single points in VASP, with any trials of other spin states, by r²SCAN+rVV10, HSE06+D3(BJ), 4 runs (80 to 81 atoms): 2,567 to 27,475 s each on 32 vCPUs (AMD EPYC).", "single points in VASP, with any trials of other spin states, by r²SCAN+rVV10 (80 atoms): 7,286 s on 16 vCPUs (AMD EPYC).", "the guest's vibrations by finite differences, in r²SCAN+rVV10, in VASP (81 atoms): 1,341 s on 16 vCPUs (AMD EPYC).", "single points in VASP, with any trials of other spin states, by r²SCAN+rVV10, rev-vdW-DF2, RPBE+D3(0) (1 atoms): 843 s on 8 vCPUs (AMD EPYC).", "single points in VASP, with any trials of other spin states, by r²SCAN+rVV10, HSE06+D3(BJ) (1 atoms): 523 s on 8 vCPUs (AMD EPYC).", "single points in VASP, with any trials of other spin states, by r²SCAN+rVV10 (1 atoms): 139 s on 8 vCPUs (AMD EPYC)."]}